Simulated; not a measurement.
{"material": "A free film of rock salt (Fm-3m) MgO with (100) faces, 8 layers of cations thick, in a 2×2 cell, at its crystal's own lattice, with 1 × (O replaced by 2 Cl) on each face of the cell", "series": ["A free film of rock salt (Fm-3m) MgO with (100) faces, 8 layers of cations thick, in a 2×2 cell, at its crystal's own lattice, with both faces ended alike. What changes is the ending."], "method": "Plane-wave PAW DFT in VASP 6.6.1, with static nuclei and a 600 eV cutoff, on a neutral periodic film of Mg32O30Cl4 with 14 Å of vacuum and a dipole correction. It was cut from the crystal's r²SCAN+rVV10 structure (indexed on a cell of 4.187, 4.187 and 4.187 Å at 90.0°, 90.0° and 90.0°), with a face of 5.921 × 5.921 Å at 90.0°. Energies are on a 2×2 k-mesh that is shifted off Γ. Levels are on a 3×3 one with Γ, which can miss a band's edge, and so are HSE06's energies, as differences from r²SCAN+rVV10's. One-shot HSE06 is HSE06's energy and levels on r²SCAN+rVV10's orbitals, without self-consistency. There is no vibrational energy, substrate or electrode. The learned potential PET-MAD, with an electrostatic term of ours, relaxed 429 arrangements of a face on 1 cut of the crystal, with the inside held, and then 29 whole films. With its steps, r²SCAN+rVV10 relaxed 1 structure. No larger cell was searched, and no other phase unless the film fell into it. Its cations were cut only as they can be in the face's smallest cell. Every atom was free, with no symmetry. The other functionals' values are single points on that structure and on its crystal's. By our own marks, a film keeps its phase if at most a twentieth of its middle layers' bonds break, as few are new, and as vectors they lie within 0.35 Å of the crystal's on average. A bond that moves by over 1.2 Å counts as broken.", "known_errors": ["We have no measured energy for this sort of ending.", "The crystals' ionisation energies in HSE06, one-shot or self-consistent, against 9 from photoemission on oxides and GaN: 7% off on average (our mark is 10%), and 3 are too large in size; the changes between them are 71% off (mark 50%), and 24 of 27 go the right way. This missed our marks.", "A search with twice the effort, from another seed, found a lower form, by over 0.02 J/m², in 3 of 34 films with an ending or moved ions that keep their phase. The largest gain was 0.09 J/m², or 8% of their mean surface energy.", "The records give the forms so found, but a film with no such start may have missed as much.", "In PBEsol, Quantum ESPRESSO's energies for each area differ from VASP's by 1.1% on average, in 82 of our bare films.", "On average over the 12 of our bare MgO films that had both, one-shot HSE06 differs from self-consistent HSE06 by 0.3% in the energy for each area, +0.18 eV (+3.1%) in the ionisation energy and +0.05 eV (+1.3%) in the gap."], "thickness_at_the_crystal's_density_nm": 1.67, "r²SCAN+rVV10_phase": "Of the 144 bonds that its middle has as cut, it has broken 0, and it has made 0 new. As vectors they lie 0.05 Å from the crystal's. The coordination there is 6.0. So it keeps its phase.", "energies": {"about": "The film's energy over that of its crystal and the gases, for the area of its two faces, so it's their mean. The cell takes up 4 HCl and gives off 2 H2O, as free molecules at 0 K.", "surface_energy_J_per_m2": {"r²SCAN+rVV10": 1.076, "r²SCAN": 0.958, "PBEsol": 0.872, "LDA": 1.011, "one-shot HSE06": 0.848, "spread_as_percent_of_the_main_value": 21}, "the_compound's_usual_phase": "rock salt (Fm-3m)", "the_film's_energy_over_that_phase's_crystal_and_the_gases_meV_per_cation": {"r²SCAN+rVV10": 147.1, "r²SCAN": 131.1, "PBEsol": 119.2, "LDA": 138.3, "one-shot HSE06": 115.9}, "coverage": "2.85 × (O replaced by 2 Cl) per nm²", "energy_of_the_change_from_the_bare_film_eV": {"for": "each (O replaced by 2 Cl)", "r²SCAN+rVV10": -0.455, "r²SCAN": -0.304, "PBEsol": -0.282, "LDA": -0.399, "one-shot HSE06": -0.29, "methods_agree_on_the_sign": "yes"}}, "r²SCAN+rVV10_stress": {"about": "The film's stress beyond its crystal's, as the mean of its two faces. It's positive where a face would shrink, and x is along the cell's first axis.", "surface_stress_N_per_m": {"xx": 1.07, "yy": 1.07, "xy": 0.0}}, "levels_eV": {"the_top's_vacuum_over_the_bottom's": {"r²SCAN+rVV10": 0.0, "r²SCAN": 0.0, "PBEsol": 0.0, "LDA": 0.0}, "about_the_edges": "Against the vacuum beside each face. The film's own edges are its last filled and first empty levels, wherever in the film they lie. The crystal's edges are those of the bulk, placed by the mean potential at the middle layers' cations, so they leave out surface states and confinement.", "the_film's_own_edges": {"r²SCAN+rVV10": {"top": {"ionisation_energy": 7.92, "electron_affinity": 3.5}, "bottom": {"ionisation_energy": 7.92, "electron_affinity": 3.5}, "gap": 4.42}, "one-shot HSE06": {"top": {"ionisation_energy": 8.63, "electron_affinity": 3.43}, "bottom": {"ionisation_energy": 8.62, "electron_affinity": 3.43}, "gap": 5.2}}, "the_crystal's_edges": {"r²SCAN+rVV10": {"top": {"ionisation_energy": 8.61, "electron_affinity": 2.87}, "bottom": {"ionisation_energy": 8.61, "electron_affinity": 2.86}, "gap": 5.75}, "one-shot HSE06": {"top": {"ionisation_energy": 9.39, "electron_affinity": 2.79}, "bottom": {"ionisation_energy": 9.39, "electron_affinity": 2.79}, "gap": 6.6}}, "change_in_the_crystal's_ionisation_energy_from_the_bare_film_as_the_faces'_mean": {"r²SCAN+rVV10": 3.15, "one-shot HSE06": 3.15, "methods_agree_on_the_sign": "yes"}}, "r²SCAN+rVV10_structure": {"about": "Coordinations are Hoppe's effective ones, with their weighted bond lengths. An anion's charge is Bader's, with its hydrogens'. A face's anions are those down to 1.2 Å under its outer layer of cations.", "space_group_within_0.05_A": "P1", "its_cut_leaves_two_like_faces": true, "the_crystal": {"coordination": 6.0, "bond_A": 2.093, "bader_charge_e": 1.67, "anions": ["4 O on 6 cations at 2.09 Å, -1.67 e"]}, "layers_of_cations_from_the_top": {"coordination": [5.0, 5.6, 6.0, 6.0, 6.0, 6.0, 5.6, 5.0], "bond_A": [2.192, 2.08, 2.097, 2.093, 2.093, 2.097, 2.08, 2.192], "bader_charge_e": [1.68, 1.67, 1.67, 1.67, 1.67, 1.67, 1.67, 1.68]}, "spacings_between_them_A": [2.295, 2.09, 2.099, 2.094, 2.098, 2.09, 2.295], "their_changes_from_the_crystal's_percent": [9.6, -0.2, 0.3, 0.0, 0.2, -0.2, 9.6], "each_face's_anions_and_any_foreign_ones_inside": {"top": ["1 Cl on 2 cations at 2.48 Å, -0.85 e", "1 Cl on 4 cations at 2.48 Å, -0.87 e", "3 O on 5 cations at 2.06 Å, -1.65 e"], "bottom": ["1 Cl on 2 cations at 2.48 Å, -0.85 e", "1 Cl on 4 cations at 2.48 Å, -0.87 e", "3 O on 5 cations at 2.06 Å, -1.65 e"]}, "cell_A": [[5.921, 0.0, 0.0], [0.0, 5.921, 0.0], [0.0, 0.0, 33.6]], "fractional_positions": {"Cl": "0.2504 0.5490 0.7922; 0.7502 0.2369 0.7544; 0.4859 0.0010 0.2456; 0.7980 0.5014 0.2078", "Mg": "0.0266 0.5221 0.7299; 0.4739 0.5221 0.7299; 0.4843 0.9883 0.7183; 0.0161 0.9883 0.7183; 0.7502 0.7436 0.6584; 0.2502 0.2567 0.6576; 0.2502 0.7439 0.6556; 0.7502 0.2554 0.6518; 0.5003 0.9999 0.5938; 0.0000 0.9999 0.5938; 0.0003 0.5014 0.5935; 0.5000 0.5014 0.5935; 0.2500 0.2504 0.5313; 0.7502 0.7507 0.5313; 0.2500 0.7508 0.5311; 0.7502 0.2505 0.5309; 0.4997 0.0005 0.4691; 0.0006 0.5007 0.4689; 0.0005 0.0005 0.4687; 0.4996 0.5007 0.4687; 0.7508 0.7505 0.4066; 0.7508 0.2508 0.4066; 0.2493 0.2505 0.4062; 0.2493 0.7508 0.4062; 0.5047 0.0009 0.3482; 0.9930 0.5009 0.3444; 0.5059 0.5009 0.3424; 0.9928 0.0009 0.3417; 0.2374 0.2669 0.2817; 0.2374 0.7350 0.2817; 0.7712 0.7247 0.2701; 0.7712 0.2774 0.2700", "O": "0.7502 0.7485 0.7204; 0.2502 0.2463 0.7176; 0.2502 0.7581 0.7143; 0.5081 0.0060 0.6569; 0.9923 0.0061 0.6569; 0.5049 0.4967 0.6560; 0.9955 0.4967 0.6560; 0.2502 0.7514 0.5940; 0.2502 0.2499 0.5938; 0.7501 0.7510 0.5936; 0.7501 0.2502 0.5923; 0.0007 0.5010 0.5313; 0.4996 0.0002 0.5312; 0.4995 0.5010 0.5312; 0.0006 0.0002 0.5312; 0.7505 0.7500 0.4688; 0.2496 0.2511 0.4688; 0.7505 0.2512 0.4688; 0.2496 0.7501 0.4688; 0.4997 0.0007 0.4077; 0.0003 0.0007 0.4063; 0.4993 0.5007 0.4062; 0.0008 0.5007 0.4060; 0.7459 0.2462 0.3440; 0.7459 0.7556 0.3440; 0.2553 0.2430 0.3431; 0.2552 0.7588 0.3431; 0.0072 0.5009 0.2857; 0.4954 0.5010 0.2825; 0.9975 0.0010 0.2796"}}, "run_times": ["a crystal's r²SCAN+rVV10 relaxation in VASP, with steps from PET-MAD (2 atoms): 89 s on 8 vCPUs (AMD EPYC).", "a search of the faces with the learned potential PET-MAD, 5 runs (16 to 66 atoms): 85 to 283 s each on 16 vCPUs (AMD EPYC, Intel Xeon).", "a film's r²SCAN+rVV10 relaxation in VASP, with steps from PET-MAD (16 atoms): 178 s on 16 vCPUs (AMD EPYC).", "a film's r²SCAN+rVV10 relaxation in VASP, with steps from PET-MAD (66 atoms): 845 s on 32 vCPUs (Intel Xeon).", "relaxations with the learned potential PET-MAD (66 atoms): 46 s on 8 vCPUs (Intel Xeon).", "a film's single points in VASP, in r²SCAN+rVV10, r²SCAN, PBEsol and the LDA, with Bader's charges by critic2 (66 atoms): 609 s on 32 vCPUs (Intel Xeon).", "a film's one-shot HSE06 single point in VASP, after one in r²SCAN+rVV10 (66 atoms): 842 s on 32 vCPUs (AMD EPYC).", "a crystal's single points in VASP, in r²SCAN+rVV10, r²SCAN, PBEsol and the LDA, with Bader's charges by critic2, 3 runs (2 to 8 atoms): 55 to 168 s each on 8 vCPUs (AMD EPYC).", "a crystal's one-shot HSE06 single point in VASP, after one in r²SCAN+rVV10, 3 runs (2 to 8 atoms): 62 to 173 s each on 8 vCPUs (AMD EPYC).", "a film's single points in VASP, in r²SCAN+rVV10, r²SCAN, PBEsol and the LDA, with Bader's charges by critic2 (16 atoms): 164 s on 16 vCPUs (AMD EPYC).", "a film's one-shot HSE06 single point in VASP, after one in r²SCAN+rVV10 (16 atoms): 203 s on 16 vCPUs (AMD EPYC).", "a molecule's r²SCAN+rVV10 relaxation in VASP, and its single points in the other functionals, 2 runs (2 to 3 atoms): 239 to 457 s each on 16 vCPUs (AMD EPYC)."]}